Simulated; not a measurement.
{"what": "the Hf 4f and O 1s XPS lines at a defect", "defect": "a vacancy of O", "place": "2.1 Å into the amorphous HfO₂ from interface 1, monolayer MoS₂ under amorphous HfO₂", "stack": "amorphous HfO₂ on monolayer MoS₂", "series": ["XPS lines: the O vacancy in a stack of amorphous HfO₂ on monolayer MoS₂, by its depth at interface 1, monolayer MoS₂ under amorphous HfO₂"], "model": "The clean cell has 198 atoms and is 12.7 × 11.0 Å in the plane. It repeats 6 Å of monolayer MoS₂ and 13 Å of amorphous HfO₂, with no vacuum. The periodic stack alternates unstrained monolayer MoS₂ with amorphous HfO₂, whose outermost O atoms are 11 Å apart, across van der Waals gaps. One S atom has a weak bond of 2.9 Å to an exposed Hf. The oxide's faces have 2.9 hydroxyl groups per nm². The oxide was melted and quenched alone, between flat walls, on the learned potential NEP89, and then annealed on the learned potential PET-MAD, while a restraint kept the film from polarising along the normal. This one was chosen from 8 that r²SCAN+rVV10 relaxed, by their energies, gaps, built-in fields and odd coordinations. r²SCAN+rVV10 aged it by keeping whichever of 252 local disturbances lowered it without ordering the glass further, and relaxed its atoms and its period. It is one model of many possible local structures.", "method": "XPS binding energies by ΔSCF in VASP 6.6.1, with plane waves to 420 eV and PAW potentials, in the screened hybrid HSE06, the meta-GGA r²SCAN and the GGA PBEsol, each self-consistent. A binding energy is the total energy with one core electron taken from one atom, less the ground state's, with the atoms held. The valence electrons relax about the hole. The hole is spherical and has no spin, and the other core electrons are frozen, so there are no multiplets, spin–orbit splittings, satellites or widths. The structures were relaxed beforehand in our DFT code's HSE06 with D3(BJ). The runs have the one k-point (¼, ¼, ¼). The electron leaves the cell, and the hole's periodic images are removed by this study's own solution of Komsa and Pasquarello's model, with the layers' calculated optical permittivities. That leaves a lone hole at its nearest interface, with the thick layer on each side going on for ever, and with any layer of under 8.5 Å between them as it is. No layer has free carriers. That model has 0.9 Å of vacuum on each side of the monolayer, which best fitted the calculated potential about holes in such stacks. The defect has the lowest form that a search found near its site, from starts that were built by rule or proposed by learned potentials. It's named as it was built, and its bonds show what it became. Only a few of the added and near atoms have a hole. Most near ones were picked for a bond to an added atom or for the largest change of their potential in our DFT code, so they aren't typical. Each charge has the spin that a search for lower electronic states found in our DFT code, and keeps it with the hole. Of the charges that stayed at the defect, those given are up to three that HSE06 has lowest as the Fermi level crosses the gap of monolayer MoS₂, with the one at its top, and the neutral one of a bare O vacancy. None under −4 was tried, and those over +4 only for some impurities and added protons. The defect's own images are removed by that model too, with static permittivities, and its cell is lined up with the clean stack at the far atoms. The PAW files are H, Hf_sv_GW, Mo_sv, O and S_GW. VASP's warning from BRMIX comes once, as a charged cell's run starts from neutral atoms' densities, and is harmless there. Where mixing didn't settle, a run went on by direct minimisation, and any error from FEXCP is that first try's.", "known_errors": "Against measurements, this study's HSE06 values (r²SCAN's at metals) were off on average by 0.32 eV (28.4%) in 55 shifts of atoms at interfaces or defects (with the right sign in 50 of the 51 of 0.3 eV or more), 0.33 eV (12.1%) in 16 shifts between layers (with the right sign in 16 of the 16 of 0.3 eV or more) and 0.42 eV (42% of a typical shift of 1 eV) in 38 lines counted from another element's or from a metal's Fermi level. Our marks are 25% with nine right signs in ten for each of the first two groups, and 0.5 eV for the third. By those, the first misses. Without GeO₂'s values, whose miss led us to change Ge's PAW file, the first group was 0.29 eV (26.6%) off, and the first misses. 49 more measured values have no calculated one. A measured peak's assignment to a bonding is itself often inferred, and some were measured on another shell, as Ga's and Ge's 3d. Of the shifts in the first two groups, O's 12 were 0.50 eV (32.1%) off. As a test of the frozen core, HSE06's shifts between gas molecules were set against all-electron ΔSCF in PySCF: Hf 4f was, on average over 3 shifts, 0.29 eV (21%) too large; O 1s was, on average over 15 shifts, 0.02 eV (1%) off. In r²SCAN, a cell of twice the area moved six shifts in three clean stacks by up to 0.04 eV (4% of a shift of 1 eV), and a 4 × 4 mesh of k-points by up to 0.01. A shift between two layers includes this model's interface dipole. Its error can only be judged from the band offsets, which have the functional's own error too. Over this study's defects the size checks average 0.02, 0.03 and 0.07 eV at charges 0, ±1 and ±2 (about 9, 3 and 6% of the initial-state changes), though far-reaching forms have none. At ±3 and ±4, where few have one, the correction for the defect's images averages 0.4 eV (25%). No higher charge has one, so those are the least sure. ", "conventions": "A shift is positive where the binding energy is higher, and counts from a layer's mean line in the clean stack: Hf 4f and O 1s from that of the amorphous HfO₂. A mean line is that of the layer's regular inner atoms, with their mean initial state and the mean screening of up to three of them. A shift's initial-state part is that of the core's Kohn–Sham level in the ground state, and its final-state part is the rest, which comes from how the hole is screened. Each binding energy is calculated as a difference from the same line in a gas, and put on an absolute scale by the measured O 1s at 539.9 eV in H₂O (as given in Huang, J. Chem. Theory Comput., 20, 7990, 2024). A shift uses no measured value. The valence edge of monolayer MoS₂ is the lone sheet's, at the layer's middle in the clean stack, in each functional's own bands, and a crystal's includes spin–orbit coupling. Its distance from this cell's last filled level is our DFT code's, with r²SCAN's for PBEsol. A measurement from the Fermi level is higher by that level's height over the edge. An IAO charge is an atom's charge in our DFT code's intrinsic atomic orbitals, in HSE06, without the hole. Atoms keep their numbers in the clean stack. A depth counts from the plane that divides two layers, which an interface's own atoms can lie on either side of. Interface 1 is monolayer MoS₂ under amorphous HfO₂. Interface 2 is monolayer MoS₂ over amorphous HfO₂. Added atoms follow the last. A change is an atom's binding energy with the defect, less its own in the clean stack. Places in Å count from the defect's centre, with z across the layers. A size check is what a cell of twice the area, relaxed again, would add to a line's initial-state part, going by the potential at that atom in our DFT code's HSE06. The values don't include it.", "mean_lines_of_the_clean_stack": [{"line": "Hf 4f", "layer": "amorphous HfO₂", "inner_atoms": 26, "of_which_a_hole_counts_in_the_mean": 3, "shift_eV": "the zero", "Hf 4f binding energy from the valence edge of monolayer MoS₂, less that of gaseous HfF₄ from the vacuum, eV": {"HSE06": -10.77, "r²SCAN": -10.34, "PBEsol": -10.14}, "standard_deviation_of_their_initial_state_shifts_in_PBEsol_eV": 0.25, "slope_of_the_layer's_initial_state_shifts_along_z_in_PBEsol_eV_per_nm": 0.07, "part of the line that is screening by the other layers, in the continuum model, eV": 0.0}, {"line": "O 1s", "layer": "amorphous HfO₂", "inner_atoms": 63, "of_which_a_hole_counts_in_the_mean": 3, "shift_eV": "the zero", "O 1s binding energy from the valence edge of monolayer MoS₂, eV": {"HSE06": 528.33, "r²SCAN": 528.68, "PBEsol": 529.02}, "standard_deviation_of_their_initial_state_shifts_in_PBEsol_eV": 0.26, "slope_of_the_layer's_initial_state_shifts_along_z_in_PBEsol_eV_per_nm": 0.07, "part of the line that is screening by the other layers, in the continuum model, eV": 0.0}], "the_same_atoms_in_the_clean_stack": [{"atom": "Hf69", "place": "2.2 Å into the amorphous HfO₂ from interface 1", "bonds_angstrom": {"O160": 1.963, "O129": 2.036, "O190": 2.126, "O178": 2.15, "O124": 2.157, "O166": 2.337}, "iao_charge": 1.56, "Hf 4f shift, eV": {"HSE06": -0.24, "r²SCAN": -0.24, "PBEsol": -0.2}, "parts_of_PBEsol's_shift_eV": {"initial_state": -0.17, "final_state": -0.03}}, {"atom": "O180", "place": "4.9 Å into the amorphous HfO₂ from interface 1", "bonds_angstrom": {"Hf56": 2.076, "Hf93": 2.176, "Hf88": 2.336, "Hf59": 2.511}, "iao_charge": -0.82, "O 1s shift, eV": {"HSE06": -0.26, "r²SCAN": -0.25, "PBEsol": -0.24}, "parts_of_PBEsol's_shift_eV": {"initial_state": -0.1, "final_state": -0.14}}, {"atom": "O178", "place": "1.7 Å into the amorphous HfO₂ from interface 1", "bonds_angstrom": {"Hf73": 2.004, "Hf63": 2.057, "Hf69": 2.15}, "bond_angles_degrees": [101, 103, 113], "iao_charge": -0.74, "O 1s shift, eV": {"HSE06": -0.08, "r²SCAN": -0.1, "PBEsol": -0.1}, "parts_of_PBEsol's_shift_eV": {"initial_state": -0.09, "final_state": -0.01}}, {"atom": "O157", "place": "3.1 Å into the amorphous HfO₂ from interface 1", "bonds_angstrom": {"Hf73": 2.134, "Hf53": 2.203, "Hf93": 2.247, "Hf60": 2.277}, "iao_charge": -0.81, "O 1s shift, eV": {"HSE06": -0.06, "r²SCAN": -0.1, "PBEsol": -0.08}, "parts_of_PBEsol's_shift_eV": {"initial_state": -0.05, "final_state": -0.03}}], "with_the_defect": [{"charge": "+2", "net_spin_moment_mu_B": 0, "Fermi levels at which our DFT code's HSE06 has it lowest of the charges that stayed at the defect, in eV over the valence edge of monolayer MoS₂ where that layer comes nearest, in a gap of 2.12 eV": [0.0, 2.12], "place": "2.1 Å into the amorphous HfO₂ from interface 1", "new_bonds_angstrom": {"Hf53–O180": 2.71, "Hf93–O130": 2.41}, "broken_bonds_angstrom": {"Hf60–O157": 3.12, "Hf93–O157": 2.94}, "atoms_with_a_hole": [{"atom": "Hf69", "which": "2.6 Å from the defect's centre", "place": "2.2 Å into the amorphous HfO₂ from interface 1", "bonds_angstrom": {"O160": 1.927, "O129": 1.999, "O190": 1.999, "O178": 2.098, "O166": 2.126}, "iao_charge": 1.55, "Hf 4f shift, eV": {"HSE06": 0.22, "r²SCAN": 0.2, "PBEsol": 0.23}, "parts_of_PBEsol's_shift_eV": {"initial_state": 0.17, "final_state": 0.06}, "change_eV": {"HSE06": 0.45, "r²SCAN": 0.44, "PBEsol": 0.43}, "parts_of_PBEsol's_change_eV": {"initial_state": 0.34, "final_state": 0.09}, "size_check_eV": -0.02}, {"atom": "O180", "which": "4.4 Å from the defect's centre", "place": "4.7 Å into the amorphous HfO₂ from interface 1", "bonds_angstrom": {"Hf56": 2.098, "Hf93": 2.222, "Hf88": 2.387, "Hf59": 2.57, "Hf53": 2.714}, "iao_charge": -0.84, "O 1s shift, eV": {"HSE06": 0.16, "r²SCAN": 0.14, "PBEsol": 0.12}, "parts_of_PBEsol's_shift_eV": {"initial_state": 0.32, "final_state": -0.2}, "change_eV": {"HSE06": 0.42, "r²SCAN": 0.4, "PBEsol": 0.36}, "parts_of_PBEsol's_change_eV": {"initial_state": 0.41, "final_state": -0.05}, "size_check_eV": -0.04}, {"atom": "O178", "which": "2.3 Å from the defect's centre", "place": "1.7 Å into the amorphous HfO₂ from interface 1", "bonds_angstrom": {"Hf73": 1.964, "Hf69": 2.098, "Hf63": 2.188}, "bond_angles_degrees": [97, 107, 124], "iao_charge": -0.76, "O 1s shift, eV": {"HSE06": 1.03, "r²SCAN": 0.97, "PBEsol": 0.9}, "parts_of_PBEsol's_shift_eV": {"initial_state": 0.9, "final_state": 0.0}, "change_eV": {"HSE06": 1.1, "r²SCAN": 1.07, "PBEsol": 0.99}, "parts_of_PBEsol's_change_eV": {"initial_state": 0.99, "final_state": 0.0}, "size_check_eV": -0.05}, {"atom": "O157", "which": "1.7 Å from the defect's centre", "place": "2.4 Å into the amorphous HfO₂ from interface 1", "bonds_angstrom": {"Hf73": 1.987, "Hf53": 2.016}, "bond_angles_degrees": [153], "iao_charge": -0.79, "O 1s shift, eV": {"HSE06": 0.21, "r²SCAN": 0.21, "PBEsol": 0.15}, "parts_of_PBEsol's_shift_eV": {"initial_state": 0.32, "final_state": -0.17}, "change_eV": {"HSE06": 0.28, "r²SCAN": 0.3, "PBEsol": 0.23}, "parts_of_PBEsol's_change_eV": {"initial_state": 0.37, "final_state": -0.14}, "size_check_eV": -0.11}], "near_atoms_angstrom": {"O157": [1.66, -0.25, 0.33], "Hf73": [0.86, -2.06, 0.54], "O178": [-0.89, -2.12, -0.35], "Hf53": [1.62, 1.76, 0.44], "O183": [0.08, 2.52, -0.44], "Hf69": [-2.45, -0.78, 0.06], "O110": [0.75, 1.55, 2.23], "O105": [0.67, -1.55, 2.42], "O160": [-2.67, 0.85, -0.95], "O129": [-2.0, -0.89, 2.01], "O95": [-2.26, 2.14, 1.37], "Hf93": [1.72, 0.03, 3.26], "S7": [-0.68, 0.22, -3.62], "Hf77": [-1.54, 3.57, 0.06], "O170": [2.47, -3.19, 0.23], "Hf86": [-1.1, -1.83, 3.55], "O190": [-3.33, -2.5, -0.43], "O180": [3.24, 1.5, 2.59]}, "PBEsol's initial-state changes of the near atoms' lines, with no hole, eV": {"O157 1s": 0.37, "Hf73 4f": 0.32, "O178 1s": 0.99, "Hf53 4f": -0.03, "O183 1s": 0.37, "Hf69 4f": 0.34, "O110 1s": 0.17, "O105 1s": 0.44, "O160 1s": 0.59, "O129 1s": 0.43, "O95 1s": 0.27, "Hf93 4f": 0.51, "S7 2p": 0.17, "Hf77 4f": 0.42, "O170 1s": 0.42, "Hf86 4f": 0.52, "O190 1s": 0.8}}], "agreement_of_the_functionals_on_the_changes": {"margin": 0.1, "all methods": {"on_each_atom's_sign": {"agree": 4, "disagree": 0}, "on_each_pair's_order": {"agree": 4, "disagree": 0, "too_close_to_tell": 2}}, "r²SCAN against HSE06": {"on_each_atom's_sign": {"agree": 4, "disagree": 0}, "on_each_pair's_order": {"agree": 4, "disagree": 0, "too_close_to_tell": 2}, "mean_difference": -0.01, "mean_absolute_difference_as_percent_of_the_mean_size": 3.6, "mean_absolute_difference_in_changes_between_atoms_as_percent_of_their_mean_size": 6.4}, "PBEsol against HSE06": {"on_each_atom's_sign": {"agree": 4, "disagree": 0}, "on_each_pair's_order": {"agree": 5, "disagree": 0, "too_close_to_tell": 1}, "mean_difference": -0.06, "mean_absolute_difference_as_percent_of_the_mean_size": 10.7, "mean_absolute_difference_in_changes_between_atoms_as_percent_of_their_mean_size": 11.2}}, "median minutes for one hole on 32 CPUs, with each functional starting from the last one's orbitals": {"PBEsol": 3.3, "r²SCAN": 4.6, "HSE06": 29.1}, "run_times": ["single points of the ground state in VASP, in PBEsol, then r²SCAN, then HSE06, 2 runs (197 to 198 atoms): 2,763 to 3,165 s each on 32 vCPUs (AMD EPYC).", "single points with a core hole in VASP, in PBEsol, then r²SCAN, then HSE06, 14 runs (197 to 198 atoms): 1,341 to 3,762 s each on 32 vCPUs (AMD EPYC)."]}